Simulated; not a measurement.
{"material": "amorphous SiO₂/largely crystalline HfO₂ with an oxide layer of 75% Ta and 25% Mg", "family": "dipole layers between amorphous silica and largely crystalline hafnia", "design": {"dopant": "Mg", "codopant": "Ta", "share": 75}, "added_cations_1e14_per_cm2": {"Mg": 1.81, "Ta": 5.44}, "method": "Learned potentials made this structure. NEP89 quenched the two films, and PET-MAD relaxed them, and then, with every mass set to 25 u, melted the middle of the stack at 5000 K, held it at 3200 K for 4.5 ps, cooled it to 1400 K in 9 ps and then to 100 K, and relaxed it. r²SCAN at 500 eV (PAW, Γ point, dipole correction) then relaxed it for up to 12 steps, towards 0.12 eV/Å. Atoms tagged 0 stayed where the potentials put them, and those tagged 2 moved as one body. The undoped stacks' and crystalline oxides' values were calculated beforehand in the DFT code, with the same PAW files. A threshold shift is the vacuum step of a blank, which is the same stack with a layer of HfO₂, less this stack's.", "check_against_measurements": "This method missed its check: for six elements, differences between mean shifts were 0.32 V off, where 0.25 was allowed and predicting no change gives 0.44. That supports a large change's direction, and not its size. The other quantities are unchecked.", "limits": "There is no silicon channel, gate metal or fixed charge, and the layer was put at the interface by hand. The potentials have no explicit long-range electrostatics. PET-MAD's energies favour large dipoles more than r²SCAN's do, so it probably exaggerates differences between layers. The slab's free faces can set its gap. The melt's height is fixed by an assumed volume for each oxide, which the added thickness mostly repeats.", "note": "This is one small glass. Its step scatters from glass to glass by 0.6 to 1.2 V, depending on the layer, so only the mean of many is a prediction. A state's shares are as the DFT code divides it among the atoms, and another division would give other shares.", "zero_of_the_shifts": "The blank only adds HfO₂ to HfO₂, which should shift nothing, yet its vacuum step lies 0.26 ± 0.05 V from that of the stack with no layer, for an unknown cause. So the zero of these shifts is unsure by about that much, and those from the blank were mostly more negative than the measured ones. This layer's mean shift is negative from the blank and positive from the stack with no layer, so the calculation doesn't show which way it moves a threshold.", "threshold_shift_of_all_cells_V": {"mean": -0.148, "standard_error": 0.067, "cells": 127, "mean_from_the_stack_with_no_layer": 0.116}, "r2SCAN": {"vacuum_step_hafnia_less_silica_eV": -2.196, "slab_gap_eV": 3.191, "highest_filled_state_shares": {"O": 0.94, "Si": 0.04, "Hf": 0.0, "Mg": 0.01, "Ta": 0.01}, "lowest_empty_state_shares": {"O": 0.35, "Si": 0.0, "Hf": 0.15, "Mg": 0.0, "Ta": 0.5}, "threshold_shift_V": 1.245, "largest_force_left_eV_per_angstrom": 0.07, "dopants": {"Mg": {"effective_coordination_number": 4.0, "oxygen_bond_angstrom": 2.012, "share_of_its_oxygens_on_Si": 0.29, "share_of_its_oxygens_on_Hf": 0.57}, "Ta": {"effective_coordination_number": 5.06, "oxygen_bond_angstrom": 1.941, "share_of_its_oxygens_on_Si": 0.26, "share_of_its_oxygens_on_Hf": 0.52}}, "Si_O_Si_bridges": 44, "oxygens_on_one_Si": 8, "O_O_bonds": 0}, "structure_from_the_learned_potentials": {"cell_angstrom": [10.5, 10.5, 29.0], "elements": "O O O O Si O O Si O O O Si O O Si O O Si O O O O O O O O O O Si O Si O Si O O Si O Si O O O O Si O Si O O Si O O Si Si Si O O Si O O O O O Si Si O Si Si O Si Si Si O O O O O O O O O O Hf Hf Hf Hf Hf O Hf O O Hf Hf O O O O O O O O Hf O O O Hf Hf O Hf O O Hf Hf O Hf O O Hf O O O O O O Hf O O Hf Hf Hf O O Hf Hf Hf O Hf O O O O O O O O O Mg O O O O Ta Mg O O O Ta O Ta O O O Ta O O O O O Ta Ta O", "tags": "0100001010110000100011001011011001110111011010101010100011111110001101102121212122212111221212222211221212211112222121111221121121112222111112211111111111111111111111111", "positions_angstrom": [[1.927, 1.31, 7.509], [4.424, 8.83, 11.558], [3.949, 4.829, 5.738], [0.362, 1.265, 5.388], [1.901, 1.433, 5.876], [4.692, 8.739, 5.254], [6.756, 4.41, 13.77], [2.369, 4.428, 5.868], [1.094, 1.459, 12.266], [0.579, 6.617, 7.312], [0.408, 6.577, 11.836], [5.179, 4.064, 13.989], [9.398, 4.539, 7.089], [5.057, 4.369, 7.939], [8.849, 8.543, 5.934], [2.846, 0.21, 5.362], [0.904, 9.322, 11.695], [0.757, 1.27, 8.626], [10.086, 7.746, 5.213], [2.122, 8.178, 5.733], [9.293, 0.252, 12.315], [8.441, 2.588, 14.988], [7.41, 8.107, 5.301], [7.438, 3.297, 8.314], [5.286, 2.675, 9.996], [5.612, 6.641, 6.548], [6.39, 6.735, 11.934], [2.37, 8.172, 9.865], [5.364, 5.053, 6.508], [0.487, 3.971, 11.712], [4.335, 2.518, 11.313], [6.166, 9.104, 7.372], [8.04, 3.655, 6.837], [2.83, 2.933, 10.945], [0.054, 5.154, 9.424], [8.802, 8.172, 9.152], [9.86, 1.13, 7.821], [0.377, 0.049, 12.598], [4.37, 0.949, 11.734], [0.635, 2.4, 9.726], [2.357, 2.89, 5.315], [8.353, 9.33, 10.251], [7.317, 6.038, 10.782], [6.804, 4.389, 6.027], [1.26, 2.677, 11.195], [1.598, 4.3, 7.324], [4.815, 7.789, 9.214], [5.981, 8.136, 6.064], [6.681, 10.212, 11.95], [1.528, 5.65, 5.113], [5.256, 10.226, 11.219], [9.491, 1.085, 6.234], [6.059, 3.776, 9.082], [8.904, 10.156, 5.782], [3.611, 9.394, 7.56], [0.962, 7.053, 5.795], [4.747, 3.325, 12.628], [10.35, 8.004, 9.549], [7.792, 6.972, 9.531], [1.024, 10.369, 9.384], [6.383, 4.915, 10.148], [8.199, 9.609, 11.882], [3.77, 7.724, 10.436], [8.875, 8.168, 7.508], [4.966, 9.235, 8.451], [0.256, 5.11, 7.827], [3.762, 6.458, 11.392], [10.343, 5.332, 11.047], [3.306, 9.262, 5.96], [0.997, 8.949, 10.132], [5.286, 10.319, 9.588], [8.444, 2.309, 6.014], [2.621, 6.709, 23.825], [1.897, 8.518, 19.569], [2.617, 1.46, 23.827], [6.367, 8.021, 19.514], [6.119, 9.149, 23.883], [9.677, 0.286, 20.038], [4.366, 1.499, 21.873], [6.052, 0.31, 20.171], [9.62, 5.338, 22.353], [4.37, 2.753, 23.457], [0.87, 8.001, 23.455], [5.537, 3.426, 17.235], [7.868, 8.002, 23.455], [9.748, 0.582, 16.6], [0.814, 6.917, 19.825], [0.881, 8.449, 17.056], [7.868, 1.502, 21.872], [0.87, 2.751, 23.456], [0.74, 1.625, 19.79], [2.62, 9.15, 23.887], [3.672, 2.85, 18.313], [0.871, 4.223, 22.067], [0.865, 1.501, 21.871], [2.62, 3.901, 23.885], [9.618, 6.706, 23.825], [7.867, 6.752, 21.87], [4.442, 5.293, 18.044], [9.614, 4.178, 18.484], [6.118, 6.708, 23.825], [9.62, 3.897, 23.878], [9.45, 2.838, 20.091], [2.622, 0.088, 22.358], [9.813, 9.75, 18.069], [6.119, 1.46, 23.827], [6.119, 5.338, 22.354], [7.8, 10.478, 18.259], [0.735, 5.864, 18.116], [7.92, 6.783, 19.767], [4.57, 6.548, 19.58], [7.869, 9.475, 22.067], [6.119, 0.088, 22.357], [9.62, 9.146, 23.878], [6.12, 3.9, 23.882], [7.821, 1.643, 19.63], [4.367, 6.75, 21.868], [9.599, 8.019, 19.338], [6.235, 5.582, 20.239], [2.652, 5.739, 20.073], [2.589, 0.882, 20.328], [4.369, 4.223, 22.068], [4.369, 8.0, 23.455], [6.227, 1.535, 16.863], [8.281, 6.678, 15.129], [7.87, 2.753, 23.456], [5.894, 9.535, 18.323], [2.499, 4.5, 17.902], [4.369, 9.473, 22.068], [0.975, 3.272, 18.617], [9.838, 6.81, 16.725], [4.42, 1.608, 19.728], [9.621, 0.088, 22.355], [0.873, 9.474, 22.068], [2.62, 5.338, 22.355], [7.869, 4.224, 22.066], [5.82, 8.196, 14.078], [9.806, 4.692, 16.365], [8.479, 2.58, 17.858], [9.652, 5.523, 20.266], [7.647, 10.34, 15.007], [9.62, 1.456, 23.828], [0.868, 6.749, 21.87], [1.183, 0.263, 18.286], [9.571, 6.802, 13.236], [4.107, 8.164, 18.415], [9.658, 4.881, 13.834], [2.96, 9.38, 16.131], [4.133, 0.145, 18.309], [4.748, 7.093, 12.984], [0.789, 4.856, 14.88], [8.695, 5.407, 11.364], [4.485, 5.555, 13.959], [8.411, 8.434, 13.005], [1.72, 8.556, 14.955], [6.223, 8.629, 16.605], [2.599, 9.417, 18.033], [2.218, 4.523, 16.06], [6.128, 2.764, 19.328], [7.008, 4.48, 16.512], [8.212, 4.497, 14.978], [0.535, 6.992, 14.949], [8.454, 5.927, 18.079], [8.826, 8.532, 16.677], [4.802, 3.355, 15.361], [3.013, 7.891, 13.835], [8.047, 1.282, 16.241], [7.373, 8.486, 15.146], [0.807, 9.966, 14.091]]}, "structure_after_r2SCAN": {"cell_angstrom": [10.5, 10.5, 29.0], "elements": "O O O O Si O O Si O O O Si O O Si O O Si O O O O O O O O O O Si O Si O Si O O Si O Si O O O O Si O Si O O Si O O Si Si Si O O Si O O O O O Si Si O Si Si O Si Si Si O O O O O O O O O O Hf Hf Hf Hf Hf O Hf O O Hf Hf O O O O O O O O Hf O O O Hf Hf O Hf O O Hf Hf O Hf O O Hf O O O O O O Hf O O Hf Hf Hf O O Hf Hf Hf O Hf O O O O O O O O O Mg O O O O Ta Mg O O O Ta O Ta O O O Ta O O O O O Ta Ta O", "tags": "0100001010110000100011001011011001110111011010101010100011111110001101102121212122212111221212222211221212211112222121111221121121112222111112211111111111111111111111111", "positions_angstrom": [[1.927, 1.31, 7.509], [4.558, 8.924, 11.572], [3.949, 4.829, 5.738], [0.362, 1.265, 5.388], [1.901, 1.433, 5.876], [4.692, 8.739, 5.254], [7.028, 4.553, 13.686], [2.369, 4.428, 5.868], [1.273, 1.509, 12.162], [0.579, 6.617, 7.312], [0.496, 6.643, 11.683], [5.456, 4.196, 13.941], [9.398, 4.539, 7.089], [5.057, 4.369, 7.939], [8.849, 8.543, 5.934], [2.846, 0.21, 5.362], [0.854, 9.334, 11.722], [0.757, 1.27, 8.626], [10.086, 7.746, 5.213], [2.122, 8.178, 5.733], [9.392, 0.459, 12.217], [8.769, 2.868, 14.913], [7.41, 8.107, 5.301], [7.438, 3.297, 8.314], [5.377, 2.719, 10.021], [5.612, 6.641, 6.548], [6.532, 6.812, 11.937], [2.451, 8.274, 9.953], [5.364, 5.053, 6.508], [0.56, 4.009, 11.689], [4.438, 2.614, 11.34], [6.166, 9.104, 7.372], [8.04, 3.655, 6.837], [2.949, 3.096, 10.979], [0.069, 5.148, 9.409], [8.873, 8.226, 9.137], [9.86, 1.13, 7.821], [0.461, 0.177, 12.531], [4.43, 1.037, 11.741], [0.755, 2.455, 9.678], [2.357, 2.89, 5.315], [8.474, 9.445, 10.188], [7.399, 6.068, 10.773], [6.804, 4.389, 6.027], [1.381, 2.766, 11.135], [1.598, 4.3, 7.324], [4.853, 7.812, 9.248], [5.981, 8.136, 6.064], [6.784, 10.366, 11.855], [1.528, 5.65, 5.113], [5.327, 10.338, 11.178], [9.491, 1.085, 6.234], [6.089, 3.824, 9.078], [8.904, 10.156, 5.782], [3.611, 9.394, 7.56], [0.962, 7.053, 5.795], [4.942, 3.421, 12.631], [10.426, 8.04, 9.489], [7.872, 7.052, 9.574], [1.033, 10.41, 9.438], [6.416, 5.005, 10.101], [8.31, 9.799, 11.788], [3.848, 7.794, 10.504], [8.875, 8.168, 7.508], [4.966, 9.235, 8.451], [0.256, 5.11, 7.827], [3.869, 6.56, 11.497], [10.382, 5.348, 11.024], [3.306, 9.262, 5.96], [1.031, 8.972, 10.154], [5.286, 10.368, 9.549], [8.444, 2.309, 6.014], [3.036, 7.129, 23.683], [2.186, 8.92, 19.389], [3.032, 1.88, 23.686], [6.756, 8.382, 19.315], [6.534, 9.569, 23.742], [10.095, 0.644, 19.909], [4.781, 1.919, 21.732], [6.463, 0.685, 20.034], [10.035, 5.758, 22.212], [4.784, 3.172, 23.316], [1.285, 8.421, 23.313], [5.928, 3.71, 17.17], [8.283, 8.422, 23.313], [10.116, 0.874, 16.436], [1.213, 7.265, 19.671], [1.234, 8.753, 16.906], [8.283, 1.922, 21.731], [1.284, 3.171, 23.314], [1.153, 1.979, 19.641], [3.035, 9.57, 23.745], [4.069, 3.226, 18.234], [1.286, 4.643, 21.925], [1.28, 1.92, 21.73], [3.035, 4.321, 23.743], [10.033, 7.126, 23.684], [8.281, 7.171, 21.729], [4.838, 5.651, 17.894], [10.006, 4.501, 18.347], [6.532, 7.128, 23.683], [10.034, 4.317, 23.737], [9.854, 3.186, 19.956], [3.037, 0.508, 22.217], [10.22, 10.069, 17.932], [6.534, 1.879, 23.686], [6.534, 5.758, 22.212], [8.242, 10.772, 18.15], [1.117, 6.198, 17.962], [8.297, 7.148, 19.627], [4.981, 6.92, 19.404], [8.284, 9.895, 21.926], [6.534, 0.508, 22.216], [10.035, 9.566, 23.737], [6.535, 4.32, 23.74], [8.229, 1.983, 19.488], [4.782, 7.169, 21.726], [9.972, 8.33, 19.12], [6.631, 5.96, 20.106], [3.056, 6.144, 19.925], [2.995, 1.229, 20.193], [4.784, 4.642, 21.926], [4.784, 8.42, 23.314], [6.607, 1.742, 16.91], [8.564, 6.944, 15.049], [8.285, 3.172, 23.314], [6.288, 9.941, 18.148], [2.881, 4.867, 17.757], [4.784, 9.893, 21.927], [1.382, 3.63, 18.492], [10.142, 7.12, 16.623], [4.825, 1.972, 19.61], [10.036, 0.508, 22.214], [1.288, 9.894, 21.927], [3.035, 5.757, 22.213], [8.284, 4.644, 21.924], [6.075, 8.366, 14.048], [10.134, 4.98, 16.253], [8.864, 2.889, 17.729], [10.061, 5.904, 20.135], [7.953, 10.63, 14.882], [10.034, 1.876, 23.686], [1.283, 7.169, 21.729], [1.568, 0.647, 18.119], [9.885, 7.102, 13.179], [4.458, 8.538, 18.282], [9.937, 5.177, 13.749], [3.254, 9.779, 15.986], [4.506, 0.517, 18.188], [4.955, 7.237, 13.014], [1.091, 5.134, 14.789], [8.748, 5.367, 11.321], [4.756, 5.682, 13.981], [8.578, 8.651, 12.939], [1.972, 8.857, 14.903], [6.558, 8.959, 16.495], [2.996, 9.805, 17.88], [2.579, 4.849, 15.931], [6.54, 3.139, 19.24], [7.324, 4.821, 16.42], [8.495, 4.774, 14.869], [0.809, 7.264, 14.849], [8.802, 6.215, 17.977], [9.184, 8.858, 16.503], [5.165, 3.486, 15.338], [3.266, 8.091, 13.849], [8.402, 1.531, 16.132], [7.678, 8.756, 15.011], [0.941, 10.178, 14.036]]}, "run_times": ["melt and quench of 2 cells with the learned potential PET-MAD, 64 runs (169 atoms): 2,224 to 4,476 s each on 4 vCPUs (AMD EPYC, Intel Xeon).", "r²SCAN relaxation, 128 runs (169 atoms): 119 to 1,225 s each on 16 vCPUs (AMD EPYC, Intel Xeon).", "HSE06 single point, 4 runs (169 atoms): 440 to 830 s each on 16 vCPUs (AMD EPYC, Intel Xeon)."]}